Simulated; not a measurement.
{"formula": "La6Ir3Sn", "space_group": "P2_1/m", "property": "Mössbauer parameters", "of": {"nucleus": "119Sn"}, "method": {"name": "r²SCAN", "program": "dft", "known_error": "In our tests its isomer shifts missed 27 measured ones by 0.12 mm/s on average, and its splittings were typically a quarter off, and too large for tin(II)."}, "notes": ["The parameters are for atoms at rest. Velocities are for the γ ray of 23.87 keV. The splitting has the sign of eQVzz, for the excited level's tabulated quadrupole moment Q of −132 mb (Stone, IAEA, INDC(NDS)-0833, 2021).", "The isomer shift is against CaSnO₃ or SnO₂, from the density at the nucleus by a straight line that is fitted to the measured shifts of 27 sites. How well it ranks similar crystals hasn't been tested.", "Spin–orbit coupling is left out, which can move the gradients at and beside Ir and Sn. In our tests it moved some heavy elements' by next to nothing, and Bi's in Bi₂Se₃ by over half."], "values": {"sites": {"Sn": {"isomer_shift_mm_per_s": 1.97, "quadrupole_splitting_mm_per_s": -0.32, "Vzz_1e21_V_per_m2": 3.8, "asymmetry": 0.38, "Vzz_axis": "at 41° to its shortest bond (to La)"}}}, "structure": {"cell": {"a": 11.89, "b": 4.361, "c": 12.377, "beta": 107.76}, "sites": [["La", "2e", 0.0347, 0.25, 0.3964], ["La", "2e", 0.1046, 0.25, 0.9451], ["La", "2e", 0.3635, 0.25, 0.5397], ["La", "2e", 0.5797, 0.25, 0.9134], ["La", "2e", 0.7136, 0.25, 0.2344], ["La", "2e", 0.7872, 0.25, 0.7386], ["Ir", "2e", 0.0438, 0.25, 0.1654], ["Ir", "2e", 0.3413, 0.25, 0.9154], ["Ir", "2e", 0.8166, 0.25, 0.5018], ["Sn", "2e", 0.4469, 0.25, 0.3023]], "relaxed_in": "r²SCAN", "starting_structure": "a calculated one from the Alexandria database"}, "ground_state": {"method": "r²SCAN", "program": "dft", "energy_above_hull_meV_per_atom": 19, "magnetic_order": "none"}, "notes_on_the_results": {"notes": ["By Löwdin's projections, Sn's valence shell holds 1.42 s and 3.14 p electrons, of which the p orbital along the axis of Vzz holds 1.03 electrons, and the two across it 1.05 each on average. These counts move charge from anions to cations, so they compare only between sites with like neighbours, and to about 0.03 electron. In our tests an imbalance of under 0.2 electron followed the gradient poorly. In a few test crystals an s electron was worth about +3.6 mm/s of shift, and a p electron −0.4."]}, "run_times": {"this_property": ["r²SCAN single point with electric field gradients, 2 runs (20 atoms): 32 s (144 k-points) and 39 s (336 k-points) on 16 vCPUs.", "r²SCAN single point (20 atoms, 144 k-points): 51 s on 16 vCPUs (AMD EPYC).", "Together these used 33 vCPU-minutes."]}}